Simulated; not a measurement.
{"material": "amorphous P₀.₆Mg₀.₄O₁.₉ on 4H-SiC", "family": "amorphous insulators on GaN and silicon carbide", "design": {"channel": "4H-SiC", "host": "P", "guest": "Mg", "share": 0.4, "nitrogen": 0}, "what": "one periodic stack of amorphous P₀.₆Mg₀.₄O₁.₉ and 4H-SiC(0001), with two interfaces", "formula": "Mg15C120H24O82P22Si120", "method": "Quenched from the melt with the learned potential PET-MAD, and partly relaxed in r²SCAN with the channel's inner planes held. The barriers use this stack's line-up, HSE06 edges for the channel, and dielectric-dependent PBE0 edges for the vibrating glass. The channel is two mirrored halves, whose backs are capped with hydrogen and face each other across a gap.", "check_against_measurements": {"summary": "Barriers for holes were compared with 18 photoemission values from three groups, mostly of simple oxides on GaN. A change of insulator within one group's values was 0.63 eV off, against 1.03 eV for predicting no change, but among the metal oxides alone it was hardly better than predicting no change. Barriers for electrons failed the same check (1.6 eV off, no better than no change), and oxynitrides, the interface's own dipole and the other properties are unchecked.", "properties": {"barrier for holes": {"bar": "missed, with an error in a change of 0.63 eV, where 0.5 was allowed and predicting no change gives 1.03", "least_change_taken_as_resolved": "0.65 eV"}}, "failed": {"barrier for electrons": "an error in a change of 1.63 eV, against a bar of 0.50 and 1.60 for predicting no change"}}, "known_limit": "Against 12 measured cases on GaN and SiC, ten of this method's conduction edges were within about 0.8 eV, as often high as low. MgO's was about 3 eV too low, and that of an oxide of Al and Ti 1.5 eV too high. So a change in the barrier for electrons between insulators was no better than predicting none.", "caveats": ["By our own rule, a cell is partly crystallised if its cations' strongest Bragg peak is over half a perfect crystal's. Glassy ones have 0.15 to 0.4 of it, and some lie between.", "The hybrid's gaps of these glasses can miss those of real films by about 2 eV either way. Silica's is 9.9 eV against a measured 8.9 (Afanas'ev and Stesmans, 2000), and MgO's barriers on GaN are 2.3 eV for holes and 0.1 for electrons, against a measured 1.2 and 2.8 (Supardan and colleagues, 2019)."], "quench_ps": 14.4, "partly_crystallised": false, "strongest_bragg_peak_of_the_cations": 0.227, "barriers_ev": {"electrons": 3.441, "holes": 2.598}, "r2scan_gap_at_one_k_point_ev": 2.573, "largest_force_left_ev_angstrom": 0.125, "structure_from_learned_potential": {"lattice_angstrom": [[9.228, 5.328, 0.0], [-9.228, 5.328, 0.0], [0.0, 0.0, 45.665]], "sites_fractional": [["Si", 0.0004, 0.498, 0.6032], ["Si", 0.1685, 0.8428, 0.6015], ["Si", 0.9963, 0.0051, 0.6001], ["Si", 0.1629, 0.3312, 0.6008], ["Si", 0.3359, 0.6681, 0.6003], ["Si", 0.3307, 0.1695, 0.5991], ["Si", 0.5019, 0.5037, 0.6005], ["Si", 0.6668, 0.8433, 0.5989], ["Si", 0.502, 0.0043, 0.5969], ["Si", 0.6682, 0.3418, 0.5996], ["Si", 0.832, 0.6669, 0.5993], ["Si", 0.8346, 0.1739, 0.5975], ["C", 0.1674, 0.672, 0.5892], ["C", 0.3343, 0.0038, 0.5864], ["C", 0.1647, 0.1654, 0.5858], ["C", 0.3339, 0.5003, 0.5871], ["C", 0.4994, 0.8361, 0.5851], ["C", 0.4986, 0.336, 0.5865], ["C", 0.6667, 0.6734, 0.587], ["C", 0.8332, 0.0053, 0.5852], ["C", 0.6669, 0.1739, 0.5855], ["C", 0.8358, 0.5033, 0.5862], ["C", 0.9989, 0.8365, 0.5878], ["C", 0.0003, 0.3364, 0.5855], ["Si", 0.1664, 0.6674, 0.5462], ["Si", 0.333, 0.0002, 0.5446], ["Si", 0.166, 0.1663, 0.5448], ["Si", 0.3334, 0.4997, 0.5454], ["Si", 0.4996, 0.8331, 0.5442], ["Si", 0.4994, 0.3338, 0.5449], ["Si", 0.6663, 0.6678, 0.545], ["Si", 0.8338, 0.001, 0.5443], ["Si", 0.6671, 0.1688, 0.5442], ["Si", 0.8343, 0.5002, 0.5451], ["Si", 0.9999, 0.8336, 0.5454], ["Si", 0.0001, 0.3341, 0.5449], ["C", 0.1667, 0.5, 0.5313], ["C", 0.3333, 0.8333, 0.5313], ["C", 0.1667, 1.0, 0.5313], ["C", 0.3333, 0.3333, 0.5313], ["C", 0.5, 0.6667, 0.5313], ["C", 0.5, 0.1667, 0.5313], ["C", 0.6667, 0.5, 0.5313], ["C", 0.8333, 0.8333, 0.5313], ["C", 0.6667, 1.0, 0.5313], ["C", 0.8333, 0.3333, 0.5313], ["C", 0.0, 0.6667, 0.5313], ["C", 0.0, 0.1667, 0.5313], ["Si", 0.1667, 0.5, 0.4898], ["Si", 0.3333, 0.8333, 0.4898], ["Si", 0.1667, 1.0, 0.4898], ["Si", 0.3333, 0.3333, 0.4898], ["Si", 0.5, 0.6667, 0.4898], ["Si", 0.5, 0.1667, 0.4898], ["Si", 0.6667, 0.5, 0.4898], ["Si", 0.8333, 0.8333, 0.4898], ["Si", 0.6667, 1.0, 0.4898], ["Si", 0.8333, 0.3333, 0.4898], ["Si", 0.0, 0.6667, 0.4898], ["Si", 0.0, 0.1667, 0.4898], ["C", 0.1667, 0.6667, 0.476], ["C", 0.3333, 0.0, 0.476], ["C", 0.1667, 0.1667, 0.476], ["C", 0.3333, 0.5, 0.476], ["C", 0.5, 0.8333, 0.476], ["C", 0.5, 0.3333, 0.476], ["C", 0.6667, 0.6667, 0.476], ["C", 0.8333, 0.0, 0.476], ["C", 0.6667, 0.1667, 0.476], ["C", 0.8333, 0.5, 0.476], ["C", 0.0, 0.8333, 0.476], ["C", 0.0, 0.3333, 0.476], ["Si", 0.1667, 0.6667, 0.4347], ["Si", 0.3333, 0.0, 0.4347], ["Si", 0.1667, 0.1667, 0.4347], ["Si", 0.3333, 0.5, 0.4347], ["Si", 0.5, 0.8333, 0.4347], ["Si", 0.5, 0.3333, 0.4347], ["Si", 0.6667, 0.6667, 0.4347], ["Si", 0.8333, 0.0, 0.4347], ["Si", 0.6667, 0.1667, 0.4347], ["Si", 0.8333, 0.5, 0.4347], ["Si", 0.0, 0.8333, 0.4347], ["Si", 0.0, 0.3333, 0.4347], ["C", 1.0, 0.5, 0.421], ["C", 0.1667, 0.8333, 0.421], ["C", 0.0, 0.0, 0.421], ["C", 0.1667, 0.3333, 0.421], ["C", 0.3333, 0.6667, 0.421], ["C", 0.3333, 0.1667, 0.421], ["C", 0.5, 0.5, 0.421], ["C", 0.6667, 0.8333, 0.421], ["C", 0.5, 1.0, 0.421], ["C", 0.6667, 0.3333, 0.421], ["C", 0.8333, 0.6667, 0.421], ["C", 0.8333, 0.1667, 0.421], ["Si", 1.0, 0.5, 0.3796], ["Si", 0.1667, 0.8333, 0.3796], ["Si", 0.0, 0.0, 0.3796], ["Si", 0.1667, 0.3333, 0.3796], ["Si", 0.3333, 0.6667, 0.3796], ["Si", 0.3333, 0.1667, 0.3796], ["Si", 0.5, 0.5, 0.3796], ["Si", 0.6667, 0.8333, 0.3796], ["Si", 0.5, 1.0, 0.3796], ["Si", 0.6667, 0.3333, 0.3796], ["Si", 0.8333, 0.6667, 0.3796], ["Si", 0.8333, 0.1667, 0.3796], ["C", 0.1667, 0.6667, 0.3658], ["C", 0.3333, 0.0, 0.3658], ["C", 0.1667, 0.1667, 0.3658], ["C", 0.3333, 0.5, 0.3658], ["C", 0.5, 0.8333, 0.3658], ["C", 0.5, 0.3333, 0.3658], ["C", 0.6667, 0.6667, 0.3658], ["C", 0.8333, 0.0, 0.3658], ["C", 0.6667, 0.1667, 0.3658], ["C", 0.8333, 0.5, 0.3658], ["C", 0.0, 0.8333, 0.3658], ["C", 0.0, 0.3333, 0.3658], ["H", 0.1667, 0.6667, 0.3423], ["H", 0.3333, 0.0, 0.3423], ["H", 0.1667, 0.1667, 0.3423], ["H", 0.3333, 0.5, 0.3423], ["H", 0.5, 0.8333, 0.3423], ["H", 0.5, 0.3333, 0.3423], ["H", 0.6667, 0.6667, 0.3423], ["H", 0.8333, 0.0, 0.3423], ["H", 0.6667, 0.1667, 0.3423], ["H", 0.8333, 0.5, 0.3423], ["H", 0.0, 0.8333, 0.3423], ["H", 0.0, 0.3333, 0.3423], ["Si", 0.9924, 0.4949, 0.0007], ["Si", 0.1699, 0.8389, 0.0013], ["Si", 0.0001, 0.0031, 0.9981], ["Si", 0.1729, 0.3403, 0.999], ["Si", 0.3297, 0.662, 0.9993], ["Si", 0.3355, 0.1678, 0.0013], ["Si", 0.508, 0.5085, 0.9985], ["Si", 0.6668, 0.8356, 0.9982], ["Si", 0.4978, 0.0006, 0.0016], ["Si", 0.6674, 0.3328, 0.0016], ["Si", 0.8337, 0.6681, 0.9999], ["Si", 0.8334, 0.1665, 0.002], ["C", 0.1629, 0.665, 0.0121], ["C", 0.3343, 0.0022, 0.0159], ["C", 0.1689, 0.171, 0.0123], ["C", 0.3362, 0.5021, 0.0137], ["C", 0.4961, 0.8313, 0.0124], ["C", 0.5019, 0.3359, 0.013], ["C", 0.671, 0.6727, 0.014], ["C", 0.8328, 0.0009, 0.0136], ["C", 0.6658, 0.1654, 0.0148], ["C", 0.8317, 0.5003, 0.0146], ["C", 0.0018, 0.836, 0.013], ["C", 0.0027, 0.3341, 0.0138], ["Si", 0.1659, 0.6662, 0.0548], ["Si", 0.3334, 0.0005, 0.0562], ["Si", 0.1669, 0.1677, 0.0546], ["Si", 0.334, 0.5004, 0.0549], ["Si", 0.4993, 0.8323, 0.0547], ["Si", 0.5004, 0.3342, 0.0549], ["Si", 0.6676, 0.6681, 0.0549], ["Si", 0.8331, 0.9996, 0.0549], ["Si", 0.6662, 0.1661, 0.0558], ["Si", 0.8329, 0.5003, 0.0556], ["Si", 0.9999, 0.8339, 0.0548], ["Si", 0.0011, 0.3334, 0.0553], ["C", 0.1667, 0.5, 0.0688], ["C", 0.3333, 0.8333, 0.0688], ["C", 0.1667, 1.0, 0.0688], ["C", 0.3333, 0.3333, 0.0688], ["C", 0.5, 0.6667, 0.0688], ["C", 0.5, 0.1667, 0.0688], ["C", 0.6667, 0.5, 0.0688], ["C", 0.8333, 0.8333, 0.0688], ["C", 0.6667, 1.0, 0.0688], ["C", 0.8333, 0.3333, 0.0688], ["C", 0.0, 0.6667, 0.0688], ["C", 0.0, 0.1667, 0.0688], ["Si", 0.1667, 0.5, 0.1103], ["Si", 0.3333, 0.8333, 0.1103], ["Si", 0.1667, 1.0, 0.1103], ["Si", 0.3333, 0.3333, 0.1103], ["Si", 0.5, 0.6667, 0.1103], ["Si", 0.5, 0.1667, 0.1103], ["Si", 0.6667, 0.5, 0.1103], ["Si", 0.8333, 0.8333, 0.1103], ["Si", 0.6667, 1.0, 0.1103], ["Si", 0.8333, 0.3333, 0.1103], ["Si", 0.0, 0.6667, 0.1103], ["Si", 0.0, 0.1667, 0.1103], ["C", 0.1667, 0.6667, 0.1241], ["C", 0.3333, 0.0, 0.1241], ["C", 0.1667, 0.1667, 0.1241], ["C", 0.3333, 0.5, 0.1241], ["C", 0.5, 0.8333, 0.1241], ["C", 0.5, 0.3333, 0.1241], ["C", 0.6667, 0.6667, 0.1241], ["C", 0.8333, 0.0, 0.1241], ["C", 0.6667, 0.1667, 0.1241], ["C", 0.8333, 0.5, 0.1241], ["C", 0.0, 0.8333, 0.1241], ["C", 0.0, 0.3333, 0.1241], ["Si", 0.1667, 0.6667, 0.1654], ["Si", 0.3333, 0.0, 0.1654], ["Si", 0.1667, 0.1667, 0.1654], ["Si", 0.3333, 0.5, 0.1654], ["Si", 0.5, 0.8333, 0.1654], ["Si", 0.5, 0.3333, 0.1654], ["Si", 0.6667, 0.6667, 0.1654], ["Si", 0.8333, 0.0, 0.1654], ["Si", 0.6667, 0.1667, 0.1654], ["Si", 0.8333, 0.5, 0.1654], ["Si", 0.0, 0.8333, 0.1654], ["Si", 0.0, 0.3333, 0.1654], ["C", 1.0, 0.5, 0.1791], ["C", 0.1667, 0.8333, 0.1791], ["C", 0.0, 0.0, 0.1791], ["C", 0.1667, 0.3333, 0.1791], ["C", 0.3333, 0.6667, 0.1791], ["C", 0.3333, 0.1667, 0.1791], ["C", 0.5, 0.5, 0.1791], ["C", 0.6667, 0.8333, 0.1791], ["C", 0.5, 1.0, 0.1791], ["C", 0.6667, 0.3333, 0.1791], ["C", 0.8333, 0.6667, 0.1791], ["C", 0.8333, 0.1667, 0.1791], ["Si", 1.0, 0.5, 0.2206], ["Si", 0.1667, 0.8333, 0.2206], ["Si", 0.0, 0.0, 0.2206], ["Si", 0.1667, 0.3333, 0.2206], ["Si", 0.3333, 0.6667, 0.2206], ["Si", 0.3333, 0.1667, 0.2206], ["Si", 0.5, 0.5, 0.2206], ["Si", 0.6667, 0.8333, 0.2206], ["Si", 0.5, 1.0, 0.2206], ["Si", 0.6667, 0.3333, 0.2206], ["Si", 0.8333, 0.6667, 0.2206], ["Si", 0.8333, 0.1667, 0.2206], ["C", 0.1667, 0.6667, 0.2344], ["C", 0.3333, 0.0, 0.2344], ["C", 0.1667, 0.1667, 0.2344], ["C", 0.3333, 0.5, 0.2344], ["C", 0.5, 0.8333, 0.2344], ["C", 0.5, 0.3333, 0.2344], ["C", 0.6667, 0.6667, 0.2344], ["C", 0.8333, 0.0, 0.2344], ["C", 0.6667, 0.1667, 0.2344], ["C", 0.8333, 0.5, 0.2344], ["C", 0.0, 0.8333, 0.2344], ["C", 0.0, 0.3333, 0.2344], ["H", 0.1667, 0.6667, 0.2578], ["H", 0.3333, 0.0, 0.2578], ["H", 0.1667, 0.1667, 0.2578], ["H", 0.3333, 0.5, 0.2578], ["H", 0.5, 0.8333, 0.2578], ["H", 0.5, 0.3333, 0.2578], ["H", 0.6667, 0.6667, 0.2578], ["H", 0.8333, 0.0, 0.2578], ["H", 0.6667, 0.1667, 0.2578], ["H", 0.8333, 0.5, 0.2578], ["H", 0.0, 0.8333, 0.2578], ["H", 0.0, 0.3333, 0.2578], ["O", 0.4829, 0.7557, 0.684], ["Mg", 0.5595, 0.0336, 0.7575], ["P", 0.8498, 0.6706, 0.9298], ["O", 0.1467, 0.3068, 0.6344], ["O", 0.4903, 0.5044, 0.7694], ["O", 0.9375, 0.1804, 0.7576], ["O", 0.7223, 0.3564, 0.7955], ["O", 0.2978, 0.8487, 0.832], ["O", 0.721, 0.4831, 0.7494], ["O", 0.981, 0.6161, 0.7243], ["O", 0.0924, 0.9493, 0.881], ["P", 0.7988, 0.4814, 0.8197], ["O", 0.7852, 0.7667, 0.922], ["O", 0.4779, 0.0081, 0.965], ["O", 0.5445, 0.9553, 0.8552], ["O", 0.1324, 0.4879, 0.9207], ["O", 0.7574, 0.525, 0.9158], ["O", 0.5373, 0.5069, 0.6366], ["O", 0.1967, 0.0575, 0.8307], ["P", 0.6579, 0.3366, 0.7623], ["Mg", 0.8297, 0.1834, 0.7218], ["O", 0.1311, 0.0322, 0.6763], ["O", 0.2071, 0.8699, 0.9655], ["O", 0.9975, 0.4765, 0.6373], ["Mg", 0.5748, 0.6773, 0.9333], ["P", 0.0379, 0.9374, 0.7753], ["O", 0.4615, 0.1179, 0.8378], ["O", 0.7733, 0.6045, 0.8134], ["O", 0.5284, 0.9876, 0.8003], ["P", 0.6755, 0.5078, 0.6504], ["O", 0.5211, 0.5264, 0.9645], ["O", 0.3355, 0.0056, 0.9198], ["O", 0.167, 0.0877, 0.7712], ["P", 0.9753, 0.0186, 0.6702], ["O", 0.3072, 0.6386, 0.9626], ["O", 0.9709, 0.9984, 0.6358], ["Mg", 0.0628, 0.369, 0.6649], ["P", 0.3408, 0.0081, 0.952], ["O", 0.6679, 0.3676, 0.6359], ["O", 0.019, 0.5528, 0.8794], ["O", 0.9401, 0.8795, 0.7471], ["O", 0.6889, 0.9819, 0.7342], ["O", 0.0792, 0.8273, 0.7846], ["O", 0.6639, 0.8465, 0.9632], ["Mg", 0.1364, 0.7173, 0.8055], ["O", 0.2728, 0.7285, 0.8945], ["O", 0.6875, 0.517, 0.6822], ["O", 0.9647, 0.5348, 0.8183], ["O", 0.8279, 0.1852, 0.9653], ["P", 0.3184, 0.7187, 0.749], ["O", 0.8358, 0.6522, 0.9647], ["Mg", 0.8156, 0.963, 0.7628], ["O", 0.3769, 0.8735, 0.7372], ["P", 0.5608, 0.6518, 0.7572], ["P", 0.2521, 0.0277, 0.6575], ["O", 0.4941, 0.2398, 0.7643], ["O", 0.6585, 0.0344, 0.6793], ["O", 0.6554, 0.6851, 0.7297], ["P", 0.6653, 0.0206, 0.647], ["O", 0.9571, 0.4577, 0.9647], ["O", 0.3413, 0.1444, 0.965], ["P", 0.1659, 0.5718, 0.8882], ["P", 0.3633, 0.1857, 0.8353], ["P", 0.4526, 0.9628, 0.8288], ["O", 0.8967, 0.2555, 0.8649], ["O", 0.0579, 0.1518, 0.8599], ["O", 0.7933, 0.9886, 0.8589], ["O", 0.2557, 0.7447, 0.6734], ["O", 0.9792, 0.3876, 0.7061], ["O", 0.7388, 0.4054, 0.8486], ["O", 0.6025, 0.7541, 0.844], ["O", 0.8092, 0.6434, 0.6353], ["O", 0.3633, 0.0413, 0.6785], ["O", 0.3721, 0.6738, 0.6346], ["O", 0.2601, 0.5056, 0.6774], ["P", 0.0326, 0.5118, 0.728], ["O", 0.5255, 0.0103, 0.6334], ["Mg", 0.8314, 0.6665, 0.7287], ["O", 0.7053, 0.2372, 0.7468], ["O", 0.6696, 0.8839, 0.6352], ["Mg", 0.1734, 0.8362, 0.9005], ["Mg", 0.3371, 0.2928, 0.7713], ["O", 0.1855, 0.3684, 0.962], ["P", 0.2586, 0.5046, 0.9411], ["O", 0.0437, 0.3232, 0.804], ["Mg", 0.7457, 0.7658, 0.8146], ["P", 0.6246, 0.8672, 0.8658], ["P", 0.8211, 0.3187, 0.9517], ["Mg", 0.0341, 0.4146, 0.8393], ["O", 0.3176, 0.2046, 0.8685], ["O", 0.9964, 0.0085, 0.9637], ["O", 0.1771, 0.8899, 0.6373], ["P", 0.9083, 0.13, 0.8753], ["O", 0.8123, 0.3023, 0.9198], ["O", 0.6451, 0.773, 0.7795], ["O", 0.6873, 0.3207, 0.9654], ["O", 0.9249, 0.9395, 0.798], ["O", 0.9159, 0.1039, 0.9068], ["O", 0.4069, 0.3085, 0.8158], ["Mg", 0.8388, 0.9603, 0.9377], ["P", 0.1516, 0.0797, 0.8628], ["O", 0.8572, 0.883, 0.6839], ["O", 0.2047, 0.6088, 0.7268], ["P", 0.0558, 0.3217, 0.7714], ["O", 0.8024, 0.1543, 0.634], ["O", 0.4411, 0.6842, 0.7439], ["P", 0.3341, 0.6607, 0.669], ["O", 0.2062, 0.4949, 0.8656], ["O", 0.2036, 0.3684, 0.7598], ["O", 0.0079, 0.4416, 0.7595], ["O", 0.3774, 0.5299, 0.9209], ["O", 0.3213, 0.1586, 0.6357], ["Mg", 0.8142, 0.4258, 0.8878], ["O", 0.6013, 0.839, 0.8975], ["Mg", 0.6696, 0.8417, 0.7036], ["O", 0.9763, 0.1523, 0.6808], ["O", 0.266, 0.6942, 0.7796], ["O", 0.0079, 0.7393, 0.9236], ["Mg", 0.4186, 0.9072, 0.6938]]}, "structure_after_r2scan": {"lattice_angstrom": [[9.228, 5.328, 0.0], [-9.228, 5.328, 0.0], [0.0, 0.0, 45.665]], "sites_fractional": [["Si", 0.0, 0.4945, 0.6032], ["Si", 0.1679, 0.8379, 0.6011], ["Si", 0.9961, 0.0009, 0.5999], ["Si", 0.1605, 0.3255, 0.6007], ["Si", 0.3346, 0.6652, 0.6002], ["Si", 0.3296, 0.1648, 0.5995], ["Si", 0.5012, 0.5004, 0.6007], ["Si", 0.666, 0.8398, 0.5991], ["Si", 0.5011, 0.001, 0.5971], ["Si", 0.6676, 0.3382, 0.5993], ["Si", 0.8316, 0.6637, 0.5993], ["Si", 0.834, 0.1706, 0.598], ["C", 0.1666, 0.6685, 0.5888], ["C", 0.3338, 0.0006, 0.5863], ["C", 0.1648, 0.1619, 0.5857], ["C", 0.3325, 0.497, 0.5875], ["C", 0.4987, 0.8332, 0.5852], ["C", 0.4973, 0.3324, 0.5867], ["C", 0.6662, 0.6707, 0.5871], ["C", 0.8329, 0.0025, 0.5855], ["C", 0.6665, 0.1708, 0.5856], ["C", 0.8353, 0.5005, 0.5861], ["C", 0.9987, 0.8331, 0.5876], ["C", 0.9993, 0.3331, 0.5854], ["Si", 0.1661, 0.6668, 0.5461], ["Si", 0.3331, 0.9997, 0.5447], ["Si", 0.1661, 0.1657, 0.5449], ["Si", 0.3331, 0.4989, 0.5457], ["Si", 0.4996, 0.8327, 0.5444], ["Si", 0.4989, 0.333, 0.5451], ["Si", 0.6662, 0.6676, 0.5452], ["Si", 0.8338, 0.0007, 0.5445], ["Si", 0.6671, 0.1685, 0.5444], ["Si", 0.8344, 0.4998, 0.5452], ["Si", 0.9998, 0.8329, 0.5454], ["Si", 0.9997, 0.3334, 0.5449], ["C", 0.1667, 0.5, 0.5313], ["C", 0.3333, 0.8333, 0.5313], ["C", 0.1667, 1.0, 0.5313], ["C", 0.3333, 0.3333, 0.5313], ["C", 0.5, 0.6667, 0.5313], ["C", 0.5, 0.1667, 0.5313], ["C", 0.6667, 0.5, 0.5313], ["C", 0.8333, 0.8333, 0.5313], ["C", 0.6667, 1.0, 0.5313], ["C", 0.8333, 0.3333, 0.5313], ["C", 0.0, 0.6667, 0.5313], ["C", 0.0, 0.1667, 0.5313], ["Si", 0.1667, 0.5, 0.4898], ["Si", 0.3333, 0.8333, 0.4898], ["Si", 0.1667, 1.0, 0.4898], ["Si", 0.3333, 0.3333, 0.4898], ["Si", 0.5, 0.6667, 0.4898], ["Si", 0.5, 0.1667, 0.4898], ["Si", 0.6667, 0.5, 0.4898], ["Si", 0.8333, 0.8333, 0.4898], ["Si", 0.6667, 1.0, 0.4898], ["Si", 0.8333, 0.3333, 0.4898], ["Si", 0.0, 0.6667, 0.4898], ["Si", 0.0, 0.1667, 0.4898], ["C", 0.1667, 0.6667, 0.476], ["C", 0.3333, 0.0, 0.476], ["C", 0.1667, 0.1667, 0.476], ["C", 0.3333, 0.5, 0.476], ["C", 0.5, 0.8333, 0.476], ["C", 0.5, 0.3333, 0.476], ["C", 0.6667, 0.6667, 0.476], ["C", 0.8333, 0.0, 0.476], ["C", 0.6667, 0.1667, 0.476], ["C", 0.8333, 0.5, 0.476], ["C", 0.0, 0.8333, 0.476], ["C", 0.0, 0.3333, 0.476], ["Si", 0.1667, 0.6667, 0.4347], ["Si", 0.3333, 0.0, 0.4347], ["Si", 0.1667, 0.1667, 0.4347], ["Si", 0.3333, 0.5, 0.4347], ["Si", 0.5, 0.8333, 0.4347], ["Si", 0.5, 0.3333, 0.4347], ["Si", 0.6667, 0.6667, 0.4347], ["Si", 0.8333, 0.0, 0.4347], ["Si", 0.6667, 0.1667, 0.4347], ["Si", 0.8333, 0.5, 0.4347], ["Si", 0.0, 0.8333, 0.4347], ["Si", 0.0, 0.3333, 0.4347], ["C", 1.0, 0.5, 0.421], ["C", 0.1667, 0.8333, 0.421], ["C", 0.0, 0.0, 0.421], ["C", 0.1667, 0.3333, 0.421], ["C", 0.3333, 0.6667, 0.421], ["C", 0.3333, 0.1667, 0.421], ["C", 0.5, 0.5, 0.421], ["C", 0.6667, 0.8333, 0.421], ["C", 0.5, 1.0, 0.421], ["C", 0.6667, 0.3333, 0.421], ["C", 0.8333, 0.6667, 0.421], ["C", 0.8333, 0.1667, 0.421], ["Si", 1.0, 0.5, 0.3796], ["Si", 0.1667, 0.8333, 0.3796], ["Si", 0.0, 0.0, 0.3796], ["Si", 0.1667, 0.3333, 0.3796], ["Si", 0.3333, 0.6667, 0.3796], ["Si", 0.3333, 0.1667, 0.3796], ["Si", 0.5, 0.5, 0.3796], ["Si", 0.6667, 0.8333, 0.3796], ["Si", 0.5, 1.0, 0.3796], ["Si", 0.6667, 0.3333, 0.3796], ["Si", 0.8333, 0.6667, 0.3796], ["Si", 0.8333, 0.1667, 0.3796], ["C", 0.1667, 0.6667, 0.3658], ["C", 0.3333, 0.0, 0.3658], ["C", 0.1667, 0.1667, 0.3658], ["C", 0.3333, 0.5, 0.3658], ["C", 0.5, 0.8333, 0.3658], ["C", 0.5, 0.3333, 0.3658], ["C", 0.6667, 0.6667, 0.3658], ["C", 0.8333, 0.0, 0.3658], ["C", 0.6667, 0.1667, 0.3658], ["C", 0.8333, 0.5, 0.3658], ["C", 0.0, 0.8333, 0.3658], ["C", 0.0, 0.3333, 0.3658], ["H", 0.1667, 0.6667, 0.3423], ["H", 0.3333, 0.0, 0.3423], ["H", 0.1667, 0.1667, 0.3423], ["H", 0.3333, 0.5, 0.3423], ["H", 0.5, 0.8333, 0.3423], ["H", 0.5, 0.3333, 0.3423], ["H", 0.6667, 0.6667, 0.3423], ["H", 0.8333, 0.0, 0.3423], ["H", 0.6667, 0.1667, 0.3423], ["H", 0.8333, 0.5, 0.3423], ["H", 0.0, 0.8333, 0.3423], ["H", 0.0, 0.3333, 0.3423], ["Si", 0.9918, 0.4921, 0.0006], ["Si", 0.1691, 0.8356, 0.0015], ["Si", 0.9996, 0.9995, 0.9984], ["Si", 0.1717, 0.3364, 0.9994], ["Si", 0.3285, 0.6584, 0.9991], ["Si", 0.3344, 0.1645, 0.001], ["Si", 0.5068, 0.5045, 0.9987], ["Si", 0.6661, 0.8318, 0.9982], ["Si", 0.4975, 0.9981, 0.0016], ["Si", 0.6668, 0.33, 0.0014], ["Si", 0.8325, 0.6641, 0.0002], ["Si", 0.8327, 0.1636, 0.0022], ["C", 0.1625, 0.6623, 0.012], ["C", 0.3338, 0.9998, 0.0159], ["C", 0.1685, 0.1679, 0.0125], ["C", 0.3354, 0.4994, 0.0138], ["C", 0.4955, 0.8286, 0.0122], ["C", 0.5009, 0.3324, 0.0129], ["C", 0.6701, 0.6694, 0.0141], ["C", 0.8321, 0.9981, 0.0136], ["C", 0.6652, 0.1629, 0.0148], ["C", 0.8312, 0.4973, 0.0147], ["C", 0.0008, 0.8324, 0.0132], ["C", 0.0022, 0.3316, 0.0138], ["Si", 0.1655, 0.6654, 0.0547], ["Si", 0.3334, 0.0002, 0.0561], ["Si", 0.167, 0.1672, 0.0546], ["Si", 0.334, 0.5, 0.0549], ["Si", 0.499, 0.8318, 0.0545], ["Si", 0.5003, 0.3335, 0.0548], ["Si", 0.6675, 0.6676, 0.0548], ["Si", 0.8329, 0.9991, 0.0548], ["Si", 0.6659, 0.1656, 0.0558], ["Si", 0.8328, 0.4997, 0.0555], ["Si", 0.9997, 0.8333, 0.0547], ["Si", 0.001, 0.333, 0.0552], ["C", 0.1667, 0.5, 0.0688], ["C", 0.3333, 0.8333, 0.0688], ["C", 0.1667, 1.0, 0.0688], ["C", 0.3333, 0.3333, 0.0688], ["C", 0.5, 0.6667, 0.0688], ["C", 0.5, 0.1667, 0.0688], ["C", 0.6667, 0.5, 0.0688], ["C", 0.8333, 0.8333, 0.0688], ["C", 0.6667, 1.0, 0.0688], ["C", 0.8333, 0.3333, 0.0688], ["C", 0.0, 0.6667, 0.0688], ["C", 0.0, 0.1667, 0.0688], ["Si", 0.1667, 0.5, 0.1103], ["Si", 0.3333, 0.8333, 0.1103], ["Si", 0.1667, 1.0, 0.1103], ["Si", 0.3333, 0.3333, 0.1103], ["Si", 0.5, 0.6667, 0.1103], ["Si", 0.5, 0.1667, 0.1103], ["Si", 0.6667, 0.5, 0.1103], ["Si", 0.8333, 0.8333, 0.1103], ["Si", 0.6667, 1.0, 0.1103], ["Si", 0.8333, 0.3333, 0.1103], ["Si", 0.0, 0.6667, 0.1103], ["Si", 0.0, 0.1667, 0.1103], ["C", 0.1667, 0.6667, 0.1241], ["C", 0.3333, 0.0, 0.1241], ["C", 0.1667, 0.1667, 0.1241], ["C", 0.3333, 0.5, 0.1241], ["C", 0.5, 0.8333, 0.1241], ["C", 0.5, 0.3333, 0.1241], ["C", 0.6667, 0.6667, 0.1241], ["C", 0.8333, 0.0, 0.1241], ["C", 0.6667, 0.1667, 0.1241], ["C", 0.8333, 0.5, 0.1241], ["C", 0.0, 0.8333, 0.1241], ["C", 0.0, 0.3333, 0.1241], ["Si", 0.1667, 0.6667, 0.1654], ["Si", 0.3333, 0.0, 0.1654], ["Si", 0.1667, 0.1667, 0.1654], ["Si", 0.3333, 0.5, 0.1654], ["Si", 0.5, 0.8333, 0.1654], ["Si", 0.5, 0.3333, 0.1654], ["Si", 0.6667, 0.6667, 0.1654], ["Si", 0.8333, 0.0, 0.1654], ["Si", 0.6667, 0.1667, 0.1654], ["Si", 0.8333, 0.5, 0.1654], ["Si", 0.0, 0.8333, 0.1654], ["Si", 0.0, 0.3333, 0.1654], ["C", 1.0, 0.5, 0.1791], ["C", 0.1667, 0.8333, 0.1791], ["C", 0.0, 0.0, 0.1791], ["C", 0.1667, 0.3333, 0.1791], ["C", 0.3333, 0.6667, 0.1791], ["C", 0.3333, 0.1667, 0.1791], ["C", 0.5, 0.5, 0.1791], ["C", 0.6667, 0.8333, 0.1791], ["C", 0.5, 1.0, 0.1791], ["C", 0.6667, 0.3333, 0.1791], ["C", 0.8333, 0.6667, 0.1791], ["C", 0.8333, 0.1667, 0.1791], ["Si", 1.0, 0.5, 0.2206], ["Si", 0.1667, 0.8333, 0.2206], ["Si", 0.0, 0.0, 0.2206], ["Si", 0.1667, 0.3333, 0.2206], ["Si", 0.3333, 0.6667, 0.2206], ["Si", 0.3333, 0.1667, 0.2206], ["Si", 0.5, 0.5, 0.2206], ["Si", 0.6667, 0.8333, 0.2206], ["Si", 0.5, 1.0, 0.2206], ["Si", 0.6667, 0.3333, 0.2206], ["Si", 0.8333, 0.6667, 0.2206], ["Si", 0.8333, 0.1667, 0.2206], ["C", 0.1667, 0.6667, 0.2344], ["C", 0.3333, 0.0, 0.2344], ["C", 0.1667, 0.1667, 0.2344], ["C", 0.3333, 0.5, 0.2344], ["C", 0.5, 0.8333, 0.2344], ["C", 0.5, 0.3333, 0.2344], ["C", 0.6667, 0.6667, 0.2344], ["C", 0.8333, 0.0, 0.2344], ["C", 0.6667, 0.1667, 0.2344], ["C", 0.8333, 0.5, 0.2344], ["C", 0.0, 0.8333, 0.2344], ["C", 0.0, 0.3333, 0.2344], ["H", 0.1667, 0.6667, 0.2578], ["H", 0.3333, 0.0, 0.2578], ["H", 0.1667, 0.1667, 0.2578], ["H", 0.3333, 0.5, 0.2578], ["H", 0.5, 0.8333, 0.2578], ["H", 0.5, 0.3333, 0.2578], ["H", 0.6667, 0.6667, 0.2578], ["H", 0.8333, 0.0, 0.2578], ["H", 0.6667, 0.1667, 0.2578], ["H", 0.8333, 0.5, 0.2578], ["H", 0.0, 0.8333, 0.2578], ["H", 0.0, 0.3333, 0.2578], ["O", 0.4825, 0.7353, 0.6835], ["Mg", 0.5699, 0.9867, 0.7579], ["P", 0.8517, 0.6606, 0.9305], ["O", 0.1355, 0.2895, 0.634], ["O", 0.4994, 0.4678, 0.7695], ["O", 0.9466, 0.1392, 0.7547], ["O", 0.7274, 0.3178, 0.795], ["O", 0.3019, 0.808, 0.832], ["O", 0.7259, 0.4359, 0.7473], ["O", 0.9953, 0.5871, 0.728], ["O", 0.0892, 0.9225, 0.8811], ["P", 0.8042, 0.4451, 0.8186], ["O", 0.7894, 0.7576, 0.9223], ["O", 0.478, 0.006, 0.965], ["O", 0.552, 0.9247, 0.8543], ["O", 0.1298, 0.4721, 0.9205], ["O", 0.7601, 0.5162, 0.9159], ["O", 0.5374, 0.5025, 0.6367], ["O", 0.1938, 0.0237, 0.8307], ["P", 0.6624, 0.2926, 0.7617], ["Mg", 0.833, 0.144, 0.7196], ["O", 0.129, 0.0173, 0.6761], ["O", 0.2079, 0.8654, 0.9659], ["O", 0.9981, 0.4704, 0.6372], ["Mg", 0.5758, 0.6669, 0.9331], ["P", 0.0471, 0.8996, 0.7752], ["O", 0.4571, 0.0768, 0.8375], ["O", 0.7858, 0.5712, 0.8105], ["O", 0.5305, 0.951, 0.7999], ["P", 0.6756, 0.5022, 0.6501], ["O", 0.5201, 0.5197, 0.9647], ["O", 0.332, 0.9938, 0.9199], ["O", 0.1756, 0.0495, 0.7707], ["P", 0.9713, 0.9981, 0.6698], ["O", 0.3028, 0.6298, 0.9625], ["O", 0.9693, 0.9845, 0.6355], ["Mg", 0.0569, 0.3541, 0.6645], ["P", 0.3395, 0.0027, 0.952], ["O", 0.6678, 0.3625, 0.6357], ["O", 0.0185, 0.5489, 0.881], ["O", 0.9512, 0.8387, 0.7468], ["O", 0.6954, 0.9405, 0.7328], ["O", 0.0888, 0.7915, 0.7857], ["O", 0.6644, 0.8387, 0.9631], ["Mg", 0.1424, 0.6761, 0.8054], ["O", 0.2754, 0.711, 0.8947], ["O", 0.6867, 0.5087, 0.6819], ["O", 0.9691, 0.4923, 0.8181], ["O", 0.8266, 0.1805, 0.9656], ["P", 0.3248, 0.6782, 0.7491], ["O", 0.8308, 0.6416, 0.9652], ["Mg", 0.8257, 0.922, 0.7605], ["O", 0.3823, 0.8341, 0.7381], ["P", 0.5683, 0.6154, 0.7575], ["P", 0.2522, 0.0143, 0.6577], ["O", 0.4989, 0.1996, 0.7637], ["O", 0.6524, 0.0243, 0.6798], ["O", 0.6656, 0.6505, 0.7304], ["P", 0.6626, 0.0152, 0.6475], ["O", 0.9562, 0.4525, 0.9645], ["O", 0.3393, 0.1392, 0.9647], ["P", 0.1617, 0.5566, 0.888], ["P", 0.3626, 0.1483, 0.8345], ["P", 0.4546, 0.9254, 0.8284], ["O", 0.8989, 0.23, 0.8638], ["O", 0.0642, 0.1306, 0.8607], ["O", 0.8008, 0.9623, 0.8601], ["O", 0.2533, 0.727, 0.6767], ["O", 0.9787, 0.358, 0.706], ["O", 0.7393, 0.3775, 0.8478], ["O", 0.6168, 0.7262, 0.8443], ["O", 0.809, 0.638, 0.6353], ["O", 0.3606, 0.024, 0.6789], ["O", 0.367, 0.6744, 0.6348], ["O", 0.2589, 0.4886, 0.675], ["P", 0.0394, 0.4763, 0.7292], ["O", 0.5246, 0.0069, 0.6335], ["Mg", 0.8394, 0.6284, 0.7303], ["O", 0.7099, 0.1909, 0.7473], ["O", 0.6679, 0.8798, 0.6355], ["Mg", 0.1725, 0.8155, 0.9014], ["Mg", 0.3454, 0.2547, 0.7703], ["O", 0.185, 0.3605, 0.9625], ["P", 0.2571, 0.495, 0.9412], ["O", 0.0456, 0.2698, 0.8027], ["Mg", 0.7548, 0.7307, 0.8143], ["P", 0.632, 0.8386, 0.8656], ["P", 0.8205, 0.3132, 0.9516], ["Mg", 0.041, 0.3709, 0.8365], ["O", 0.3203, 0.1729, 0.8676], ["O", 0.9977, 0.0026, 0.9641], ["O", 0.179, 0.8773, 0.6373], ["P", 0.9123, 0.1077, 0.8756], ["O", 0.8112, 0.293, 0.9198], ["O", 0.6504, 0.7378, 0.7797], ["O", 0.6875, 0.3167, 0.9653], ["O", 0.9321, 0.9029, 0.797], ["O", 0.9197, 0.0898, 0.9074], ["O", 0.4099, 0.2708, 0.8149], ["Mg", 0.8405, 0.9484, 0.9383], ["P", 0.1525, 0.052, 0.8626], ["O", 0.8559, 0.8592, 0.6828], ["O", 0.2116, 0.566, 0.7271], ["P", 0.0619, 0.2767, 0.77], ["O", 0.8003, 0.1495, 0.6347], ["O", 0.4492, 0.6467, 0.7434], ["P", 0.3317, 0.6462, 0.6691], ["O", 0.1965, 0.476, 0.8652], ["O", 0.2119, 0.3289, 0.759], ["O", 0.0147, 0.3989, 0.7598], ["O", 0.3766, 0.519, 0.9214], ["O", 0.3193, 0.1466, 0.6362], ["Mg", 0.8141, 0.4147, 0.8874], ["O", 0.6015, 0.811, 0.8971], ["Mg", 0.6655, 0.7958, 0.7029], ["O", 0.9668, 0.1286, 0.6809], ["O", 0.2727, 0.6509, 0.7797], ["O", 0.0107, 0.7278, 0.9261], ["Mg", 0.4209, 0.8925, 0.6951]]}, "definitions": "The barrier for holes is the channel's valence edge less the insulator's, and that for electrons is the insulator's conduction edge less the channel's. By our own rule, the glass's valence edge passes over one filled level for every 20 anions, which in oxides usually puts it 0.2 to 0.7 eV under the highest, and with nitrogen can put it further. Its conduction edge passes over up to as many empty levels that are spread over fewer than ten atoms.", "run_times": ["r²SCAN and HSE06 on the channel's crystal (8 atoms): 8 s on 16 vCPUs (Intel Xeon).", "melt, quench and vibrations of the glass with PET-MAD, 6 runs (116 atoms): 1,755 to 2,218 s each on 4 vCPUs (AMD EPYC).", "r²SCAN relaxation of the glass in the DFT code, 6 runs (116 atoms): 198 to 965 s each on 16 vCPUs (AMD EPYC, Intel Xeon).", "levels of the glass in the DFT code, once with HSE06 and twice with dielectric-dependent PBE0, 6 runs (116 atoms): 274 to 875 s each on 16 vCPUs (AMD EPYC, Intel Xeon).", "melt and quench of the insulator on the channel with PET-MAD, 10 runs (287 atoms): 833 to 3,033 s each on 16 vCPUs (AMD EPYC, Intel Xeon).", "r²SCAN relaxation of the stack in the DFT code, 10 runs (383 atoms): 229 to 535 s each on 16 vCPUs (AMD EPYC, Intel Xeon)."]}